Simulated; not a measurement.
{"formula": "CdReO4Br", "space_group": "C2/m", "property": "band gap", "method": {"name": "HSE06, without phonons or spin–orbit coupling, but for the values that name the coupling", "program": "dft", "known_error": "In our tests on 25 oxides of early transition metals to which it gave 2 to 4 eV, HSE06 missed the measured gap, mostly an edge of absorption, by 0.4 eV on average, and was usually too wide."}, "notes": ["HSE06's band edges were sought on its k-mesh, at points where the ground state's bands lie at or near their edges, and where its own levels pointed to a narrower gap. So a place that symmetry doesn't fix is usually taken from those bands, and is only rough.", "The change that spin–orbit coupling makes to the gap is from HSE06 made self-consistent with it.", "Coordinates of k are in the reciprocal axes of the conventional cell."], "structure": {"cell": {"a": 9.424, "b": 7.355, "c": 9.761, "beta": 117.16}, "sites": [["Cd", "4i", 0.0402, 0, 0.2021], ["Re", "4i", 0.2942, 0, 0.6553], ["O", "4i", 0.122, 0, 0.6768], ["O", "4i", 0.2431, 0, 0.4611], ["O", "8j", 0.0933, 0.3093, 0.2601], ["Br", "4i", 0.2258, 0, 0.0638]], "relaxed_in": "r²SCAN", "starting_structure": "a calculated one from the Alexandria database"}, "values": {"band_gap_eV": 3.65, "gap_type": "indirect", "valence_top_at": "zone-boundary point k = (1, 0, −0.5)", "conduction_bottom_at": "near k = (0.57, 0, −0.55)", "least_direct_gap_eV": 3.68, "least_direct_gap_at": "near k = (0.85, 0, −0.61)", "band_gap_with_spin_orbit_eV": 3.59, "least_direct_gap_with_spin_orbit_eV": 3.63}, "ground_state": {"method": "r²SCAN", "program": "dft", "energy_above_hull_meV_per_atom": 10, "band_gap_eV": 2.86, "band_gap_with_spin_orbit_eV": 2.8, "magnetic_order": "none"}, "run_times": {"this_property": ["HSE06 single point with band energies, 2 runs (14 atoms): 20 s (15 k-points, bands at 3 k-points) and 51 s (45 k-points, bands at 7 k-points) on 16 vCPUs (Intel Xeon).", "HSE06+SOC single point with band energies (14 atoms, 15 k-points, bands at 3 k-points): 82 s on 16 vCPUs (Intel Xeon).", "Together these used 41 vCPU-minutes."]}}